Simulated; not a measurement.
{"formula": "BiOBr", "space_group": "P4/nmm", "property": "the gap and the moments in a hybrid functional", "method": {"name": "a hybrid functional, starting from the crystal as relaxed in r²SCAN+rVV10", "program": "dft", "settings": {"hybrid": "r2SCAN0"}, "run_in": "r²SCAN0", "as_run": ["The DFT code calculated the crystal as relaxed in r²SCAN+rVV10, with no atom moved, in r²SCAN0, which has 25% exact exchange at every range, with the rest of exchange and correlation from r²SCAN."], "in_general": "Bands and any moments are made self-consistent in the hybrid from the ground state's magnetic order, with atoms held and without spin–orbit coupling. The less a crystal screens, the more exact exchange it needs. In our tests against 125 nonmagnetic solids' measured gaps, HSE06 was mostly nearer where PBE0 gave under 5 eV, which averaged 0.5 too wide. PBE0 was nearer above. Beyond 6.5 eV both fell short. The DFT code gives the levels and the moments, and our own scripts find the band edges among them.", "caveats": ["Spin–orbit coupling, which is left out, may narrow this gap. In our tests on 266 insulators with bismuth, pooled over methods from PBE and r²SCAN to hybrids and G₀W₀, it took 0.45 eV off the gap in the median, and up to 1.7."]}, "notes": ["The DFT code calculated the crystal as relaxed in r²SCAN+rVV10, with no atom moved, in r²SCAN0, which has 25% exact exchange at every range, with the rest of exchange and correlation from r²SCAN."], "values": {"band_gap_by_r²SCAN0_in_eV": 3.99}, "structure": {"origin_choice": 2, "cell": {"a": 3.919, "c": 8.161}, "sites": [["Bi", "2c", 0.25, 0.25, 0.1525], ["O", "2a", 0.75, 0.25, 0], ["Br", "2c", 0.25, 0.25, 0.6576]], "relaxed_in": "r²SCAN+rVV10", "starting_structure": "a measured one from the Crystallography Open Database"}, "notes_on_the_results": {"notes": ["Band gap (r²SCAN0): 3.99 eV, indirect, from a point near k = (0.4, 0, 0.5) to Z. The least direct gap is 4.25 eV, at Z. Spin–orbit coupling, which is left out, may narrow this gap. In our tests on 266 insulators with bismuth, pooled over methods from PBE and r²SCAN to hybrids and G₀W₀, it took 0.45 eV off the gap in the median, and up to 1.7. r²SCAN+rVV10's own gap is 2.51 eV, and its least direct gap is 2.74 eV. Here k is in the reciprocal axes of the conventional cell."]}, "run_times": {"this_calculation": ["r²SCAN0 single point with band energies (6 atoms, 64 k-points, bands at 2 k-points): 11 s on 16 vCPUs (AMD EPYC)."]}}